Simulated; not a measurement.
{"formula": "BaAg2GeSe2S2", "space_group": "C2", "property": "electronic permittivity and Born charges", "method": {"name": "HSE06 perturbation theory, with the ions held, on the structure from r²SCAN+rVV10", "program": "dft", "known_error": "In our tests of HSE06 on 19 crystals without moments, the electronic permittivity was typically 2% from the measured one, and at worst 35% too low."}, "notes": ["The indices and the reflectance, at normal incidence, hold well below the gap and above the vibrations, and the polarisability is by Clausius and Mossotti's relation. A single permittivity is a mean over directions, and the single index and the reflectance follow from the mean electronic permittivity. The principal indices are listed lowest first, and the birefringence is their spread.", "Tensors have x along a and y in the plane of a and b, and a Born tensor is that of the atom at its site's listed position, with a row for each direction of the field. An element's sites are numbered in the structure's order.", "The structure's stability wasn't tested in HSE06.", "The remaining notes are on the crystal's structure and ground state.", "r²SCAN+rVV10 puts Cu's and Ag's filled d levels too high, so such a compound's gap is typically 0.6 to 1.1 eV too narrow, and can close."], "caution": "Some of these results are doubtful; see the notes after them.", "values": {"electronic_permittivity": 6.13, "refractive_index": 2.48, "principal_refractive_indices": [2.373, 2.482, 2.568], "birefringence": 0.195, "reflectance_below_the_gap": 0.18, "electronic_polarisability_Å3_per_formula_unit": 29.9, "electronic_permittivity_tensor": [[6.28, 0, -0.2], [0, 5.63, 0], [-0.2, 0, 6.47]], "born_charges_e": [{"site": "Ag1", "mean": 1.01, "tensor": [[1.12, 0, 0.17], [0, 0.5, 0], [-0.03, 0, 1.41]]}, {"site": "Ag2", "mean": 1.18, "tensor": [[1.49, 0, -0.11], [0, 0.84, 0], [0, 0, 1.2]]}, {"site": "Ba", "mean": 2.81, "tensor": [[2.66, 0, 0.27], [0, 3.03, 0], [0.23, 0, 2.74]]}, {"site": "Ge", "mean": 2.77, "tensor": [[2.55, 0, -0.25], [0, 2.91, 0], [-0.28, 0, 2.84]]}, {"site": "Se", "mean": -1.8, "tensor": [[-1.41, 0.13, 0.07], [0.19, -1.68, 0.13], [-0.05, 0.11, -2.31]]}, {"site": "S", "mean": -2.09, "tensor": [[-2.51, -0.32, -0.11], [-0.34, -1.96, -0.24], [0.09, -0.13, -1.79]]}]}, "structure": {"cell": {"a": 9.76, "b": 8.09, "c": 6.895, "beta": 133.08}, "sites": [["Ag", "2a", 0, 0, 0], ["Ag", "2a", 0, 0.3772, 0], ["Ba", "2b", 0, 0.7031, 0.5], ["Ge", "2b", 0, 0.212, 0.5], ["Se", "4c", 0.1964, 0.0455, 0.8846], ["S", "4c", 0.1829, 0.3656, 0.489]], "relaxed_in": "r²SCAN+rVV10", "starting_structure": "a calculated one from the Open Quantum Materials Database"}, "ground_state": {"method": "r²SCAN+rVV10", "program": "dft", "energy_above_hull_meV_per_atom": 4, "magnetic_order": "none"}, "notes_on_the_results": {"notes": ["Those differ slightly, which adds to the error of any difference between the runs, and can by itself fail a check.", "The field's k-mesh was a little too coarse. So HSE06's response is corrected by two thirds of the change that r²SCAN shows from that mesh to a converged one, since HSE06's electronic permittivity changed by about that share in our tests. Uncorrected, the mean electronic permittivity is 6.02.", "Where the gap without exact exchange is narrow or closed, as it is here, HSE06's electronic permittivity can be far off."]}, "run_times": {"this_property": ["HSE06 single point (8 atoms, 45 k-points): 24 s on 16 vCPUs (Intel Xeon).", "HSE06 DFPT permittivity and Born charges with their ground state (8 atoms, 45 k-points): 12 min on 16 vCPUs (Intel Xeon).", "r²SCAN DFPT permittivity and Born charges with their ground state (8 atoms, 45 k-points): 77 s on 16 vCPUs (Intel Xeon).", "r²SCAN DFPT permittivity and Born charges with their ground state (8 atoms, 192 k-points, further k-points of its own for the field's response): 98 s on 16 vCPUs (Intel Xeon).", "Together these used 4.1 vCPU-hours."]}}